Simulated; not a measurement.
{"formula": "YHfZn2", "space_group": "P4/mmm", "property": "relaxed structure and formation energy", "method": {"name": "r²SCAN", "program": "dft", "known_error": "On alloys and other crystals with few anions or none in our tests, it missed measured formation enthalpies by 0.05 eV per atom and volumes by 1.5% on average. Its competing phases and elements may have used any of our builds. Put on one zero, their energies agreed within 0.13 meV per atom in nine of ten, but about one magnetic run in fifty ended in another state."}, "notes": ["A learned potential took the relaxation's first steps, and DFT finished it. No distortion of lower symmetry was looked for, except any that an order of spins or orbitals brings, so the crystal may be unstable against one.", "The values with spin–orbit coupling rest on a further run, with no atom moved. All the others leave it out.", "The hull is built from a list of measured and predicted phases of these elements, in the same method. Most of those were relaxed by a learned potential and then loosely by DFT, which in a few left the potential's cell as it was.", "In our tests the cohesive energies of 22 transition metals missed by 0.4 eV per atom on average, and a compound carries its elements' errors in proportion.", "The states at the Fermi level are averaged over about 0.1 eV.", "The formation energy is relative to hcp Y (ferromagnetic in r²SCAN, unlike the real metal; the moments lower that metal by about 40 meV per Y atom), hcp Hf and hcp Zn.", "Our list of phases has no other structure of this formula, so none was compared."], "values": {"formation_energy_eV_per_atom": -0.278, "energy_above_hull_meV_per_atom": 64, "cohesive_energy_eV_per_atom": 3.63, "band_gap_eV": 0.0, "states_at_fermi_level_per_eV_per_atom": 0.66, "unenhanced_sommerfeld_coefficient_mJ_per_K2_per_mol_of_atoms": 1.55, "density_g_per_cm3": 8.31, "volume_Å3_per_atom": 19.89, "magnetic_order": "none", "formation_energy_with_spin_orbit_eV_per_atom": -0.279, "band_gap_with_spin_orbit_eV": 0.0, "states_at_fermi_level_with_spin_orbit_per_eV_per_atom": 0.66, "dimensions_of_bonding": 3, "is_polar": false, "nearest_neighbours_Å": {"Hf–Zn": 2.84, "Y–Zn": 3.08}, "neighbours": {"Y": "8 Zn at 3.08 Å, 4 Y at 3.40 Å and 2 Hf at 3.45 Å", "Hf": "8 Zn at 2.84 Å, 4 Hf at 3.40 Å and 2 Y at 3.45 Å", "Zn": "4 Hf at 2.84 Å, 1 Zn at 3.05 Å and 4 Y at 3.08 Å"}, "lowest_mixture_of_other_formulas": [{"formula": "Hf2Zn", "space_group": "I4/mmm", "share_of_atoms": 0.375, "formation_energy_eV_per_atom": -0.202, "structure_is_from": "the Materials Project"}, {"formula": "YZn2", "space_group": "Imma", "share_of_atoms": 0.375, "formation_energy_eV_per_atom": -0.453, "structure_is_by_analogy": true}, {"formula": "YZn", "space_group": "Pm-3m", "share_of_atoms": 0.25, "formation_energy_eV_per_atom": -0.385, "structure_is_from": "the Materials Project"}], "energy_above_that_mixture_meV_per_atom": 64}, "structure": {"cell": {"a": 3.396, "c": 6.897}, "sites": [["Y", "1a", 0, 0, 0], ["Hf", "1b", 0, 0, 0.5], ["Zn", "2h", 0.5, 0.5, 0.2789]], "relaxed_in": "r²SCAN", "before_relaxation": {"source": "a calculated one from the Alexandria database", "space_group": "P4/mmm", "cell": {"a": 3.435, "c": 6.869}, "sites": [["Y", "1a", 0, 0, 0], ["Hf", "1b", 0, 0, 0.5], ["Zn", "2h", 0.5, 0.5, 0.2785]]}}, "notes_on_the_results": {"notes": ["No lower state came from starting with parallel or opposed spins."]}, "run_times": {"relaxation_and_ground_state": ["The learned potential PET-MAD, first guess at the structure, which DFT may not use (4 atoms): 12 s on 4 vCPUs (Intel Xeon).", "r²SCAN single point, 11 runs: from 7 s (4 atoms, 384 k-points, light settings) to 43 s (8 atoms, 192 k-points, spin-polarised, light settings) on 4 vCPUs (Intel Xeon), summing to 3.3 min.", "r²SCAN relaxation (4 atoms, 486 k-points, 5 steps): 15 s on 4 vCPUs (Intel Xeon).", "r²SCAN relaxation (4 atoms, 2,700 k-points, 5 steps): 7 s on 16 vCPUs (AMD EPYC).", "r²SCAN single point with band energies (4 atoms, 512 k-points, bands at 256 k-points): 19 s on 4 vCPUs (Intel Xeon).", "r²SCAN single point with density of states (4 atoms, 1,728 k-points): 10 s on 4 vCPUs (Intel Xeon).", "r²SCAN+SOC single point with density of states (4 atoms, 1,728 k-points): 9 s on 16 vCPUs (AMD EPYC).", "Together these used 21 vCPU-minutes."]}}